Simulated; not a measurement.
{"formula": "InGa", "space_group": "Pmmn", "property": "Bader charges", "method": {"name": "r²SCAN, with Bader's analysis of the density", "program": "our DFT code", "known_error": "In our tests on over 100 crystals, our DFT code's and VASP's mean charges of an element differed by 0.01 e in the median, and by about 0.3 e at most, in perchlorates, where our DFT code's match a calculation with all the electrons."}, "notes": ["A Bader charge is not an oxidation state: in a salt it's usually smaller, and in an alloy it also counts how the atoms share the space.", "Our own script averages the atoms' charges, and gives any maximum of the density on a bond between two like atoms of a non-metal or metalloid to those atoms.", "Electrons between the atoms, as in an electride, count as an atom's unless the density has a maximum there."], "caution": "The crystal's structure or ground state is in some doubt; see the notes after the results.", "values": {"mean_charges_e": {"In": 0.12, "Ga": -0.12}, "mean_basin_volumes_Å3": {"In": 24.8, "Ga": 19.9}}, "structure": {"origin_choice": 2, "cell": {"a": 3.148, "b": 3.952, "c": 7.173}, "sites": [["In", "2a", 0.25, 0.25, 0.1536], ["Ga", "2a", 0.25, 0.25, 0.5898]], "relaxed_in": "r²SCAN", "starting_structure": "a calculated one from the Alexandria database"}, "ground_state": {"method": "r²SCAN", "program": "our DFT code", "energy_above_hull_meV_per_atom": 94, "magnetic_order": "none"}, "notes_on_the_results": {"notes": ["The remaining notes are on the crystal's structure and ground state.", "Started from a learned potential's guess instead, DFT relaxes the crystal into another form, with space group P4/nmm and 22.16 Å³ per atom, which is 4 meV per atom lower.", "Another structure of this formula, one from Alexandria in space group P2_1/m, lies 33 meV per atom below the crystal."]}, "run_times": {"this_property": ["Our DFT code, r²SCAN single point with Bader charges (4 atoms, 2,352 k-points): 42 s on 4 vCPUs (Intel Xeon)."]}}